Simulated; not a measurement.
{"formula": "Hf2ZrN", "space_group": "Cmmm", "property": "Raman spectrum", "method": {"name": "harmonic modes at Γ, from force constants by perturbation theory in r²SCAN", "program": "The DFT code, with our own scripts for the modes and their symmetries", "known_error": "In our tests on 8 metals, half of 23 measured Raman lines were met within 2.1%, but three were 13 to 15% off."}, "notes": ["The lines' areas aren't calculated.", "The k-points can move a metal's low modes far: in our tests a denser mesh raised one by half in one metal, and made a large imaginary one real in another.", "The values leave out spin–orbit coupling."], "caution": "Some of these results are doubtful; see the notes after them.", "structure": {"cell": {"a": 4.859, "b": 9.08, "c": 3.2}, "sites": [["Hf", "4i", 0, 0.1615, 0], ["Zr", "2c", 0.5, 0, 0.5], ["N", "2d", 0, 0, 0.5]], "relaxed_in": "r²SCAN", "starting_structure": "a calculated one, made by putting other elements into a structure from the Materials Project or the Crystallography Open Database and relaxing it with the learned potential PET-OMat"}, "values": {"lines_allowed_by_symmetry": 3, "strongest_line_cm-1": null, "strongest_line_percent_of_area": null, "strongest_line_efficiency_1e-9_per_cm_per_sr": null, "total_efficiency_1e-9_per_cm_per_sr": null, "lines": [{"frequency_cm-1": 119, "symmetry": "B3g", "kinetic_energy_and_motion": "Hf 100%"}, {"frequency_cm-1": 155, "symmetry": "B1g", "kinetic_energy_and_motion": "Hf 100%"}, {"frequency_cm-1": 188, "symmetry": "Ag", "kinetic_energy_and_motion": "Hf 100%"}], "optical_modes_by_where_symmetry_allows_them": {"Raman": "Ag + B1g + B3g", "infrared": "2B1u + 2B2u + 2B3u"}}, "ground_state": {"method": "r²SCAN", "program": "dft", "energy_above_hull_meV_per_atom": 6, "magnetic_order": "none"}, "notes_on_the_results": {"notes": ["In r²SCAN the crystal has no gap, so any laser would be in resonance.", "A separate calculation of its harmonic spectrum, by frozen waves, found no imaginary mode at its own wavevectors."]}, "run_times": {"this_property": ["r²SCAN DFPT Γ-point phonons with their ground state (4 atoms, 3,000 k-points): 5.3 min on 16 vCPUs (AMD EPYC)."]}}